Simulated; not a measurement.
{"formula": "Gd3RuO7", "space_group": "Cmcm", "property": "surface energy and band edges", "of": {"face": "(1 0 1)", "terminations": ["O, with O at 0.51 Å and O at 0.80 Å beneath it as cut", "O, with O at 0.29 Å and O at 0.47 Å beneath it as cut"]}, "method": {"name": "r²SCAN on a slab", "program": "dft"}, "notes": ["The cut breaks 14.8 Gd–O (2.33 to 2.52 Å) and 2.1 Ru–O (1.96 Å) bonds per nm², for the two new faces together.", "The slab's two sides differ, so its energy and stress are their means, and any pair of numbers is in the order of the terminations.", "The slab is bare and stoichiometric. A learned potential (PET-OMat, with Tb for Gd) chose its cut and starting positions, from which r²SCAN relaxed it, with its middle held.", "The remaining notes are on the crystal's structure and ground state.", "r²SCAN can choose the wrong magnetic order, or give one to a crystal that really has none."], "caution": "Some of these results are doubtful; see the notes after them.", "values": {"mean_surface_energy_J_per_m2": null, "ionisation_energy_eV": null, "electron_affinity_eV": null}, "structure": {"cell": {"a": 10.631, "b": 7.301, "c": 7.422}, "sites": [["Gd", "4a", 0, 0, 0], ["Gd", "8g", 0.2235, 0.3006, 0.25], ["Ru", "4b", 0, 0.5, 0], ["O", "4c", 0, 0.4148, 0.25], ["O", "8g", 0.1322, 0.0249, 0.25], ["O", "16h", 0.1269, 0.3123, 0.5387]], "relaxed_in": "r²SCAN", "starting_structure": "a calculated one from the Materials Project", "slab": {"atoms": 132, "thickness_A": 18.3, "surface_cell": {"a": 7.3, "b": 12.97, "gamma": 90.0}}}, "ground_state": {"method": "r²SCAN", "program": "dft", "energy_above_hull_meV_per_atom": 0, "magnetic_order": "antiferromagnetic"}, "notes_on_the_results": {"notes": ["The slab, or the cell that it's set against, may not have kept the crystal's state of spins and orbitals, since the slab has under a quarter of that cell's gap. So its figures are unreliable, and none is given as a value.", "The remaining notes are on the crystal's structure and ground state.", "Without a U, the gap in r²SCAN of a compound with moments on an open d shell can be several times too narrow.", "The ground state leaves out spin–orbit coupling, which is strong on Ru, and can change or remove the moments, and with them the order and any gap."], "on_the_method": {"known_error": "None applies, since it gives no value."}}, "run_times": {"this_property": ["The learned potential PET-OMat, first guess at the structure, which DFT may not use (44 atoms): 9 s on 4 vCPUs (AMD EPYC).", "The learned potential PET-OMat, screening and relaxations of candidate slabs, 4 runs: from 2.0 min (at most 96 atoms, 1 face) to 11 min (at most 196 atoms, 7 faces) on 16 vCPUs, summing to 24 min.", "r²SCAN single point, 15 runs (spin-polarised): from 47 s (44 atoms, 24 k-points) to 53 min (132 atoms, 6 k-points, cell with vacuum) on 16 vCPUs, summing to 4.4 h.", "r²SCAN single point, 4 runs (132 atoms, 12 k-points, spin-polarised, cell with vacuum): 21 to 29 min each on 32 vCPUs (AMD EPYC), summing to 1.8 h.", "r²SCAN relaxation in a fixed cell, 5 runs (6 k-points, spin-polarised, cell with vacuum): from 56 min (88 atoms, 10 steps) to 6.3 h (132 atoms, 10 steps) on 16 vCPUs, summing to 11 h.", "r²SCAN relaxation in a fixed cell, 3 runs (132 atoms, spin-polarised, cell with vacuum): from 1.7 h (12 k-points, 10 steps) to 2.7 h (8 k-points, 14 steps) on 32 vCPUs (AMD EPYC), summing to 6.5 h.", "r²SCAN single point with band energies, 4 runs (132 atoms, 12 k-points, spin-polarised, cell with vacuum): from 41 min (bands at 14 k-points) to 1.8 h (bands at 17 k-points) on 32 vCPUs (AMD EPYC), summing to 5.0 h.", "r²SCAN single point with band energies (44 atoms, 18 k-points, bands at 1 k-point, spin-polarised): 53 s on 16 vCPUs (AMD EPYC).", "HSE06 single point with band energies, 2 runs (44 atoms, 18 k-points, bands at 2 k-points, spin-polarised): 8.9 to 15 min each on 32 vCPUs (AMD EPYC).", "PBEsol+U single point (44 atoms, 4 k-points, spin-polarised): 50 s on 4 vCPUs (AMD EPYC).", "HSE06 single point, 5 runs (spin-polarised): from 6.6 min (44 atoms, 18 k-points) to 7.1 h (88 atoms, 6 k-points, cell with vacuum) on 32 vCPUs, summing to 21 h.", "Together these used 1370 vCPU-hours.", "These runs were for 4 cuts of its faces together."]}}